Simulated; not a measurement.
{"film": "amorphous Ga–Zn oxide (Ga:Zn = 1:1)", "defect": "an oxygen vacancy", "series": "Oxygen vacancies in amorphous Ga–Zn oxide (Ga:Zn = 1:1), from site to site", "method": "Plane-wave PAW DFT in our DFT code, at the one k-point (¼, ¼, ¼) and at the film's own fixed lattice. r²SCAN found the structures, with the middle of a smooth cutoff at 330 eV in the searches and then at 540 eV. HSE06, DD-PBE0 and HISS are single points at those structures, at 510 eV. DD-PBE0 has 1/ε∞ = 0.306 of exact exchange, by the film's calculated ε∞, and HISS is a double range-separated hybrid. An even number of electrons was relaxed without spin, and then tested for a lower magnetic state in r²SCAN, but in the hybrids only at saddles with a narrow gap. \"HSE06, relaxed\" is no single point, but has each structure converged again in HSE06. At each charge DFT relaxed starting structures about the site, and for a full shell that stayed there a learned potential proposed more. The lowest form at the site was taken, which needn't be the lowest in the cell. Where hops were searched, it then settled, step by step, into any lower minimum that it reaches with its electrons kept, either over less than 0.2 eV or, if that minimum is no hop away, by a way no higher than its lowest hop. Values are for the settled form unless they say otherwise. A vacancy lies at that O site of the perfect film which is left over when all O are matched to those by the least movement, so it can move while trapped electrons stay on some of the same metals. An ionised one often settles at another site, and its main level then includes that move. Annealing, which wasn't done, would let an ionised one find lower sites and the glass close up further about it, and so raise its levels. A formation energy has the Fermi level at the conduction edge, counts O from ½O₂ and H from ½H₂ at rest, and has Kumagai and Oba's correction for a charge's images. A level (q/q′) is the Fermi level at which those charges tie. Levels are counted from the same method's conduction edge in the perfect cell, with its atoms at rest, so a negative one is in the gap and a positive one in the band. That edge is at Γ, from a 2×2×2 mesh. Electrons that spread over more than a quarter of the atoms are the band's, and give no value. Atoms' shares and charges, lengths and harmonic wavenumbers are r²SCAN's. A free energy adds the ideal gas and three modes for each atom that comes or goes, and no other change in the film's vibrations or edges. To see whether the glass itself had relaxed, each full shell's form was undone, with any missing O put back in the best of up to 25 holes. A form one hop away wasn't, and may include such a gain. It's the end of one of the lowest few hops, and others may end lower. In, Ga and Zn count as bonded to O within 2.65, 2.35 and 2.5 Å, and to H within 2.45, 2.2 and 2.25. A bond to O is broken or made if it passes that by 0.15 Å on both sides. Coordinates are in Å from the O, the vacant site, the H or the middle of two H.", "film's_making": "The film is modelled by 8 cubic, periodic and stoichiometric cells of 162 atoms, with no surface and no hydrogen of their own. A learned potential cooled each from a melt, at 10 K/ps from 1,900 to 700 K, at no pressure. r²SCAN relaxed the cells to zero pressure, though a cube keeps a shear stress of about 1 GPa, and aged them: it put a vacancy (neutral, and +2) or a proton at each O, or a hydride beside each metal atom, relaxed, undid that and relaxed again, and kept any form that was over 0.04 eV lower with no O–O or metal–metal bond. A wider search can still find lower ones. A sputtered or ALD film isn't made so, and its structure may differ.", "known_errors": "At 34 sites r²SCAN's search was repeated with twice the effort and another seed. Of their 60 forms, 49 kept their energy within 0.05 eV. Seven came out lower, by up to 0.4 eV (about 30% of r²SCAN's gap), and four higher, by up to 0.75. Forms in five compositions were relaxed again in cells eight times as large, in r²SCAN at the lower cutoff and with no new search. Some bare vacancies then gave their electrons to the band, and fell by 0.4 to 1.5 eV (30% of r²SCAN's gap or more), so the small cell can hold forms that a film wouldn't. They were all three neutral ones whose filled level lay within 0.3 eV of the conduction edge, three of 13 from there to 0.7, and seven of nine at +1 within 0.6, but none of 13 deeper forms. With electrons kept at the defect, 39 levels moved by 0.05 eV (root mean square; 4% of that gap), and 81 formation energies by 0.06, but 20 others, in which more than five atoms move over 0.5 Å, by 0.18 (15%). At the same structures, 16 r²SCAN levels differed in VASP by 0.04 eV, and 40 formation energies by 0.07 (root mean squares; 3 and 5% of the gap). From each method's conduction edge, 29 levels lay on average 0.57 eV higher in r²SCAN than in the RPA with G₀W₀'s edge, and 0.40 higher in HSE06 (19 and 14% of G₀W₀'s gap). DD-PBE0's and HISS's differed from the RPA's by 2 and 5% of it (root mean squares), though their gaps are 17% wider. Where the ionised vacancy barely stays at its site, how far it settles depends on the search. ", "lab_check": "We found no measured thermodynamic level or formation energy of this defect in an amorphous film, so those and their trends with composition are unchecked. In crystalline ZnO, each method makes the vacancy deep, with no stable +1 charge, as is observed. Its filled level's depth there was 32% (1.0 eV) less than its absorption peak's energy in HSE06, which misses our bar of 0.8 eV, and 9 to 11% less in DD-PBE0 and HISS. With no bar set, 53 neutral vacancies' filled levels in amorphous InGaZnO₄ were compared with the mean optical depths of states in two sorts of transistor, which were put down to vacancies only by comparison with DFT. On average HSE06's were 17 and 31% too shallow, DD-PBE0's 36 and 13% too deep, and HISS's within 15%. HSE06's gap of amorphous InGaZnO₄ is 21% under measured ones, and DD-PBE0's and HISS's are 8 to 9% over.", "cell": {"atoms": "Ga36 Zn36 O90", "side_Å": 12.65, "film's_density_g/cm³": 5.17}, "site": "cell 8, site 98 (GaZn3), an O that was chosen at random, apart from its cell's others", "that_O_in_the_perfect_film": {"its_metals_(and_how_many_O_each_has)": "Ga at 1.91 Å (5 O), Zn at 1.98 Å (4 O), Zn at 2.00 Å (5 O), Zn at 2.02 Å (4 O)", "Bader_charge_e": -1.3, "electron's_potential_energy_over_the_mean_at_O_eV": 0.37, "atoms_within_3.5_Å_xyz": "O 0.00 0.00 0.00; Ga -0.86 -1.00 -1.39; Zn 1.97 0.08 -0.09; Zn -1.18 1.61 0.06; Zn 0.24 -0.14 2.00; O -1.40 0.99 2.08; O 0.08 -2.56 -0.86; O -1.92 0.72 -1.83; O 1.97 0.90 1.78; O 0.24 3.09 0.40; O 2.66 -1.70 0.54; O -2.62 -1.60 -0.91; O 0.42 1.96 -2.50; O 2.60 0.09 -1.89; O -0.16 -1.03 -3.16; Ga 1.85 -2.91 -0.57"}, "cell's_gap_eV": {"r²SCAN": 1.34, "HSE06": 2.56, "DD-PBE0": 3.82, "HISS": 3.46, "HSE06, relaxed": 2.6}, "calculated_static_permittivity_in_the_correction": 10.8, "charges": [{"charge": "+2", "starting_structures": "28", "film's_change": {"furthest_move": "Ga by 1.41 Å", "move_over_0.5_Å": "4 Ga, 11 O and 6 Zn", "bonds_broken": "5 Ga–O and 8 Zn–O", "bonds_made": "2 Ga–O and 8 Zn–O"}, "atoms_within_3.5_Å_xyz": "O 0.07 -1.71 -0.01; Zn 0.38 -0.50 1.73; Ga -1.09 -1.19 -1.38; Zn -1.35 1.70 0.07; O -1.33 0.75 1.82; O 1.72 0.85 1.44; O -1.82 0.56 -1.59; Zn 2.96 0.41 0.03; O 0.02 3.10 0.29; O 0.46 1.88 -2.45; Ga 1.76 -2.57 -0.42; O 2.71 -1.61 0.73; O -2.75 -1.67 -0.67; O -0.27 -1.41 -2.98; Ga 1.45 2.65 1.41; O 2.84 0.27 -1.86", "of_which_the_images'_correction_in_r²SCAN_eV": 0.34}, {"charge": "+1", "starting_structures": "3, of which 3 gave electrons to the conduction band", "no_form": "r²SCAN found none here, and the hybrids weren't tried."}, {"charge": "0", "starting_structures": "34, of which 10 gave electrons to the conduction band", "trapped_electrons": {"of_the_highest_filled_level": "Zn with 2 O has 22% (and gains 0.67 e), Zn with 3 O has 10% (and gains 0.23 e), Zn with 4 O has 10% (and gains 0.19 e)", "closest_of_those_metals": "Zn–Zn at 2.48 Å, against 2.73 in the perfect film"}, "film's_change": {"furthest_move": "Zn by 0.60 Å", "move_over_0.5_Å": "1 Zn", "bonds_broken": "1 Zn–O"}, "atoms_within_3.5_Å_xyz": "Zn 1.41 -0.06 -0.25; Zn -1.02 1.52 0.07; Zn 0.43 -0.09 2.03; Ga -1.02 -1.13 -1.59; O 0.06 -2.26 -0.60; O -1.32 0.93 2.04; O -1.83 0.63 -1.79; O 2.46 0.03 -1.89; O 2.61 -1.61 0.51; O 0.31 3.06 0.45; O 2.10 0.95 2.12; O 0.44 1.95 -2.48; O -2.72 -1.68 -1.02; Ga 1.84 -2.88 -0.55; O -0.21 -1.19 -3.24", "trapped_electrons'_Kohn–Sham_level_eV": {"r²SCAN": -0.65, "HSE06": -1.23, "DD-PBE0": -2.27, "HISS": -1.65, "HSE06, relaxed": -1.29}}], "notes": ["At charge +2, it settled further once its search was pooled with another in this cell.", "At charge 0, r²SCAN's search found a way under 0.2 eV high on which it gives electrons to the conduction band."], "note_on_the_runs": "A run of rough relaxations has up to four, with the time of all and the steps of the longest.", "run_times": ["rough r²SCAN relaxations of a search, in our DFT code, 49 runs (161 to 162 atoms): 54 to 1,630 s each on 4 vCPUs (AMD EPYC, AMD EPYC 9755, Intel Xeon).", "relaxations with a learned potential, and not DFT, 2 runs (161 atoms): 5 to 6 s each on one shared H100.", "r²SCAN relaxation and single point, in our DFT code, 4 runs (161 to 162 atoms): 194 to 321 s each on 8 vCPUs (AMD EPYC, AMD EPYC 9755, Intel Xeon).", "single points in HSE06, DD-PBE0, HISS, with the search for lower states, in our DFT code, 3 runs (161 to 162 atoms): 40 to 60 s each on one H100.", "HSE06 relaxation and single point, in our DFT code, 3 runs (161 to 162 atoms): 20 to 25 s each on one H100.", "the molecule O₂ in each method, in our DFT code (2 atoms): 79 s on one H200.", "r²SCAN force constants by finite differences, in our DFT code (162 atoms): 182 s on 8 vCPUs (AMD EPYC).", "single points in r²SCAN, HSE06, DD-PBE0, HISS, with the search for lower states, in our DFT code (162 atoms): 129 s on one H100.", "single points in HSE06, with the search for lower states, in our DFT code (162 atoms): 43 s on one H100."]}